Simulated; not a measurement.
{"formula": "ZnBeTe2", "space_group": "Pmn2_1", "property": "dielectric response", "method": {"name": "r²SCAN perturbation theory for the field, and r²SCAN+rVV10 finite displacements for the vibrations, at 0 K", "program": "dft", "known_error": "In our tests against measurements, in r²SCAN, electronic permittivities of main-group and closed-shell compounds were typically 4% too high (65 crystals), and static ones under 20 were 4% off (85, mostly measured at room temperature)."}, "notes": ["The indices and the reflectance, at normal incidence, hold well below the gap and above the vibrations, and the polarisability is by Clausius and Mossotti's relation. A single permittivity is a mean over directions, and the single index and the reflectance follow from the mean electronic permittivity. The principal indices are listed lowest first, and the birefringence is their spread.", "Tensors have x along a and y in the plane of a and b, and a Born tensor is that of the atom at its site's listed position, with a row for each direction of the field. An element's sites are numbered in the structure's order.", "The listed frequencies are harmonic, at Γ and transverse, with each degenerate set given once. Stability away from Γ wasn't calculated.", "The static permittivity is for a cell that keeps its shape, so it leaves out any part from a piezoelectric strain.", "The values leave out spin–orbit coupling.", "The remaining notes are on the crystal's structure and ground state.", "The gap in r²SCAN+rVV10 is typically 20 to 30% too narrow, by our tests.", "With spin–orbit coupling a gap in r²SCAN+rVV10 is usually too narrow, so it needn't be nearer the real one than the gap without."], "structure": {"cell": {"a": 4.121, "b": 7.19, "c": 6.796}, "sites": [["Zn", "2a", 0, 0.0901, 0], ["Be", "2a", 0, 0.4222, 0.4972], ["Te", "2a", 0, 0.1013, 0.3837], ["Te", "2a", 0, 0.4316, 0.8623]], "relaxed_in": "r²SCAN+rVV10", "starting_structure": "a calculated one from the Alexandria database"}, "values": {"static_permittivity": 9.15, "electronic_permittivity": 7.29, "ionic_permittivity": 1.86, "refractive_index": 2.7, "principal_refractive_indices": [2.681, 2.703, 2.715], "birefringence": 0.034, "reflectance_below_the_gap": 0.211, "electronic_polarisability_Å3_per_formula_unit": 16.3, "static_permittivity_tensor": [[9.0, 0, 0], [0, 9.13, 0], [0, 0, 9.33]], "electronic_permittivity_tensor": [[7.19, 0, 0], [0, 7.37, 0], [0, 0, 7.31]], "born_charges_e": [{"site": "Zn", "mean": 1.87, "tensor": [[1.77, 0, 0], [0, 1.9, -0.03], [0, 0.16, 1.94]]}, {"site": "Be", "mean": 1.5, "tensor": [[1.49, 0, 0], [0, 1.47, 0], [0, 0.16, 1.55]]}, {"site": "Te1", "mean": -1.76, "tensor": [[-1.64, 0, 0], [0, -1.89, -0.03], [0, -0.01, -1.74]]}, {"site": "Te2", "mean": -1.62, "tensor": [[-1.62, 0, 0], [0, -1.47, 0], [0, -0.03, -1.75]]}], "infrared_active_frequencies_cm-1": [53, 54, 82, 95, 134, 142, 152, 186, 189, 191, 193, 194, 412, 424, 438, 456, 456], "permittivity_that_each_adds": [0.0, 0.07, 0.08, 0.04, 0.01, 0.0, 0.0, 0.06, 0.32, 0.27, 0.26, 0.01, 0.26, 0.24, 0.19, 0.03, 0.03], "other_optical_frequencies_cm-1": [45, 83, 188, 374], "highest_polar_longitudinal_frequency_cm-1": 465}, "ground_state": {"method": "r²SCAN+rVV10", "program": "dft", "energy_above_hull_meV_per_atom": 24, "magnetic_order": "none"}, "notes_on_the_results": {"notes": ["Of the 1.86 that the ions add to the mean permittivity, 0.32 comes from the vibration at 189 cm⁻¹ (kinetic energy 71% Zn and 29% Te), 0.27 from that at 191 cm⁻¹ (63% Zn and 37% Te) and 0.26 from that at 412 cm⁻¹ (94% Be). The polar vibrations' mean frequency, weighted by what each adds and taken over inverse squares, is 198 cm⁻¹. That leaves out those under 82 cm⁻¹, which together add only 0.07.", "The lowest optical vibration's kinetic energy is 63% Te and 36% Zn, and the highest one's 97% Be."]}, "run_times": {"this_property": ["r²SCAN+rVV10 finite-difference Γ-point phonons with their ground state (8 atoms, 72 k-points): 53 s on 16 vCPUs (AMD EPYC).", "r²SCAN DFPT permittivity and Born charges with their ground state (8 atoms, 72 k-points, further k-points of its own for the field's response): 33 s on 16 vCPUs (AMD EPYC).", "Together these used 23 vCPU-minutes."]}}